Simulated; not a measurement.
{"title": "Selective deposition: binding and first reactions of Ir(MeCp)(chd) [(1,3-cyclohexadiene)(methylcyclopentadienyl)iridium] on amorphous Si₃N₄ with 4.3 NH₂ and 4.3 NH per nm²", "notation": "A star marks what is bound to the surface. ·H marks a molecule or ligand that has taken up a hydrogen. MeCp is methylcyclopentadienyl and chd is 1,3-cyclohexadiene.", "series": [{"series": "Selective deposition: Ir(MeCp)(chd) [(1,3-cyclohexadiene)(methylcyclopentadienyl)iridium] on each surface", "what_changes": "the surface"}, {"series": "Selective deposition: each precursor on amorphous Si₃N₄ with 4.3 NH₂ and 4.3 NH per nm²", "what_changes": "the precursor"}], "method": {"slab": "The slab was cut from a glass that learned NEP potentials quenched from the melt, and that r²SCAN+rVV10 relaxed to zero stress. Its lower part is held, and the cut bonds there are capped with H. The learned PET-MAD-S 1.6 annealed both the glass and the slab's top, and r²SCAN+rVV10 then chose among several forms. For this record DFT relaxed all but the 39 held atoms of the slab's 105 (Si₃₁N₄₆H₂₈), in a periodic cell of 10.73 by 10.87 Å at 87° (1.16 nm²) that is 32.5 Å high.", "dft": "Plane-wave PAW DFT, with a cutoff of 570 eV (around which the plane waves fade out), the Γ point alone, Gaussian smearing of 0.01 eV and a dipole correction. Each gas is one molecule in a box, at the same cutoff. Structures were converged on r²SCAN+rVV10's own forces, to 0.03 eV/Å unless a doubt says otherwise, by our optimiser, in which a learned potential only chooses the next point. Each energy is then a single point with a search for lower electronic states, magnetic ones included. The values in HSE06-D3(BJ), optB88-vdW, rev-vdW-DF2 and ωB97M-V are such single points on r²SCAN+rVV10's structures, and not those methods' own minima or saddles. ωB97M-V was run only where r²SCAN+rVV10 gives the slab a gap of over 1.2 eV in all the states concerned.", "search_for_poses": "Poses of the whole molecule were proposed by the learned potential PET-MAD-S 1.6.0 and another learned potential, from 240 starts and by brief heating. DFT relaxed 7 of the lowest. The bound state is the lowest that stayed whole, of those and of the reactions' own starts, and a lower one may exist.", "search_for_reactions": "The sorts of reaction were chosen by rule, from the molecule's groups and the face's sites. Each was searched with the potential PET-MAD (PET-MAD-S 1.6, learned from r²SCAN without spin), with D3(BJ) added, from many docked starts at a few sites of each kind and from the lowest poses, by climbing from half-made bonds and by driving them. A second search with a learned potential proposed further paths. DFT followed the likeliest paths of the likeliest sorts, going by their tops and by how firmly their products are held. A product is its own path's, and a lower one may lie at another site. A saddle has a negative curvature in DFT, and was followed down on both sides. No barrier was searched for between the gas, the bound state and a path's own start. A lower path, or another reaction altogether, may exist.", "warnings": "The optimiser's points go through the program's interface for dynamics, which can warn of a trajectory's energy whenever the search jumps to an unrelated structure. A real change of electronic state at a given structure shows against its single point, and is then listed as a doubt.", "states": "All of these are r²SCAN+rVV10's, unless a key names another method. An atom's number is its place in the cell, and a bonded neighbour is any atom within about 1.3 times the sum of the covalent radii, which at a saddle can be a mere contact. Energies count from the surface before the step, with any arriving gas far away. An imaginary wavenumber is from DFT's curvature along a direction that the optimiser's model gave, so its size is a lower limit. A slab's gap and edges are those of the whole thin slab at its k-points, surface states and underside included, so they aren't the material's own. Where a molecule has no bound empty level, its LUMO is a state of its box. The dipole is the whole cell's, and is positive where its positive end is on top. Lists of vibrations hold the other atoms still, and so can give a smaller imaginary one. Positions are those of the molecule and the atoms that hold it, with the vacuum along +z."}, "known_errors": ["This method's transition states missed our check against measurements: r²SCAN+rVV10 put 18 of 19, mostly of small molecules on silicon and metals, lower against the gas than experiments do, and was off by 0.38 eV on average (76% of their mean size, or 3.7 decades in a rate at 250 °C), and rev-vdW-DF2 by 0.30 eV (59%). A second check judged r²SCAN+rVV10's mean errors by pass marks that we fixed beforehand. Its measurements are mostly of small molecules, and its desorptions mostly of weakly bound ones, near 200 K. The 55 free-energy barriers to desorption from metals were 22% off, mostly too high, which passes, but is no better than guessing one value for all (rev-vdW-DF2 was 30% off, mostly too low, and misses). Without Au and Ag r²SCAN+rVV10's error is 32%, which would miss. The 31 on bare oxides and graphite were 18% off, which passes (rev-vdW-DF2 was 29% off, and misses). The 20 prefactors of desorption were 1.5 decades off, mostly too high, which only just passes, but is no better than guessing one value for all. The 16 free-energy barriers to a first reaction on metals were 26% off, mostly too low, which misses (rev-vdW-DF2 was 26% off, mostly too low, and misses). The 14 free-energy barriers to a layer's decomposition on metals were 51% off, mostly too high, which misses, and is no better than guessing one value for all (rev-vdW-DF2 was 50% off, and misses). The worst was four times too high, in a perfect layer that left its fragments no free site, and 3 more layers gave no value. The 10 chances that a precursor reacts at a collision were 4.2 decades off, too high in 8, which misses, and is no better than guessing one value for all (rev-vdW-DF2 was 4.0 decades off, too high in 8, and misses). About half of those references are our estimates from the dose that saturates a face, whereas the calculation is for its best site. The 12 chances that H₂ or CH₄ reacts at a collision with a metal were 1.6 decades off, too high in 12, which passes (rev-vdW-DF2 was 1.0 decades off, too high in 10, and passes). The 43 full layers' densities were 27% off, which misses. On metals the outcome was right for 42 of 43 molecules that react on heating, and 18 of 27 that leave whole, which misses. Another 5 of its slowest cases hadn't ended. No rate was checked for a precursor of Mo, Ru or Hf, on a native oxide, or for any precursor on a layer.", "In r²SCAN+rVV10, 39 bound states moved by 0.02 eV on average (1% of the binding), and by 0.2 eV at most. The tops of 34 fastest reactions moved by 0.11 eV (11% of the barrier): four were lower by 0.1 to 0.5 eV, and three were higher, the worst by 0.8 and 1.2 eV. Once a slower reaction's top fell by 0.5 eV, which made it the fastest. Both searches share their potentials and their rules for sites, so they can miss the same path.", "Outside the rates, energies are electronic ones, extrapolated to no smearing, with no zero-point, thermal or entropy terms and no spin–orbit coupling. They hold for this slab and coverage, and the slab's size wasn't varied for this case.", "The face is one ideal slab, without steps, defects or impurities other than any that its description names, and it carries one such molecule in each cell.", "These are calculated steps on ideal slabs, and no forecast of whether or where a film grows, even where the methods agree. A rule that we built on such steps called 22 of 50 published cases of selective deposition rightly (44%), where always saying “no selectivity” gets 25.", "The Si₃N₄ slab isn't in its lowest form. The values here count from the slab as it was prepared, unless they say otherwise."], "doubts": ["This is one patch of 1.2 nm² of one glass, whose sites differ from each other and from other patches'. Its top has tetrahedra that share an edge, which may be unusually reactive."], "binding": {"value": {"quantity": "adsorption energy, which is negative where it binds. With its sign turned it's the barrier to desorption, if none lies in the way of adsorption", "eV": {"r²SCAN+rVV10": -0.94, "HSE06-D3(BJ)": -1.07, "optB88-vdW": -1.08, "rev-vdW-DF2": -0.82, "ωB97M-V": -1.07}, "agreement": "The slab's 5 methods with dispersion agree on the sign, and span 0.26 eV, or 28% of r²SCAN+rVV10's value."}, "relaxed_poses_above_the_lowest_in_r²SCAN+rVV10_eV": "0.00, 0.03, 0.04, 0.08, 0.09, 0.10, 1.02. These are the relaxations' own energies, before any search for a lower magnetic state.", "held_by": "no bond or hydrogen bond, going by distances", "shortest_distances_Å": {"its H to the face's Si": 2.94}, "states": {"the surface alone": {"bonded_neighbours_Å": {"Si69": "N50 1.73, N70 1.74, N72 1.74, N57 1.78, Si59 2.41", "H90": "N72 1.01"}, "bader_charges_e": {"Si69": 3.18, "H90": 0.37}, "gap_eV": {"r²SCAN+rVV10": 3.77, "HSE06-D3(BJ)": 4.4}, "band_edges_from_the_vacuum_eV": {"r²SCAN+rVV10": {"highest_filled": -4.53, "lowest_empty": -0.76}, "HSE06-D3(BJ)": {"highest_filled": -5.15, "lowest_empty": -0.75}}, "dipole_e_Å": 0.48}, "the free molecule": {"bonded_neighbours_Å": {"Ir106": "9 C at 2.11 to 2.27", "H113": "C107 1.08"}, "bader_charges_e": {"Ir106": 0.56, "H113": 0.05}, "homo_lumo_gap_eV": {"r²SCAN+rVV10": 4.47, "HSE06-D3(BJ)": 4.78}}, "the bound molecule": {"bonded_neighbours_Å": {"Si69": "N50 1.73, N70 1.74, N72 1.74, N57 1.78, Si59 2.40", "H90": "N72 1.01", "Ir106": "9 C at 2.11 to 2.27", "H113": "C107 1.08"}, "bader_charges_e": {"Si69": 3.18, "H90": 0.4, "Ir106": 0.55, "H113": 0.08, "sum over the atoms from the gas": -0.02}, "gap_eV": {"r²SCAN+rVV10": 3.74, "HSE06-D3(BJ)": 4.35}, "dipole_e_Å": 0.55}}, "vibrations": {"method": "r²SCAN+rVV10, harmonic, with imaginary wavenumbers written as negative", "moving_atoms": "C12H15Ir", "zero_point_energy_less_the_reactants_eV": 0.02, "wavenumbers_per_cm": [3237, 3225, 3213, 3201, 3167, 3152, 3114, 3104, 3088, 3073, 3047, 3029, 3007, 2971, 2955, 1500, 1492, 1482, 1479, 1476, 1431, 1428, 1410, 1408, 1403, 1387, 1355, 1340, 1327, 1275, 1256, 1246, 1243, 1198, 1143, 1110, 1069, 1062, 1055, 1052, 1043, 1037, 1029, 1015, 991, 957, 925, 918, 909, 887, 885, 878, 868, 859, 843, 841, 817, 809, 661, 633, 622, 601, 589, 531, 467, 427, 412, 393, 365, 323, 309, 274, 214, 196, 173, 137, 111, 81, 70, 55, 37, 34, 20, 16]}, "positions_Å": "N50 11.69 9.68 11.60; N57 13.76 7.99 12.14; Si59 10.64 8.58 12.43; Si69 12.87 9.37 12.82; N70 13.67 10.84 13.31; N72 11.60 8.82 13.87; H90 11.72 8.19 14.66; Ir106 12.59 6.88 17.26; C107 14.13 7.19 15.73; C108 14.30 8.19 16.75; C109 14.23 9.66 16.57; C110 14.64 7.51 17.96; C111 14.67 6.11 17.71; C112 14.33 5.90 16.34; H113 13.95 7.36 14.68; H114 13.50 9.94 15.81; H115 13.98 10.16 17.51; H116 15.20 10.05 16.23; H117 14.82 7.99 18.91; H118 14.87 5.33 18.44; H119 14.26 4.96 15.82; C120 9.79 6.33 16.12; C121 9.71 7.81 16.51; C122 10.87 8.15 17.44; C123 11.05 7.34 18.62; C124 11.02 5.94 18.33; C125 10.87 5.65 16.93; H126 8.82 5.83 16.27; H127 10.02 6.22 15.06; H128 9.74 8.46 15.64; H129 8.77 8.03 17.04; H130 11.08 9.21 17.55; H131 11.27 7.72 19.61; H132 11.24 5.20 19.09; H133 11.05 4.61 16.65"}, "reactions": [{"sort": "exchange of its MeCp with the face's N–H", "equation": "N–H* + Ir(MeCp)(chd) → N–Ir(chd)* + MeCpH", "reacting_bonds": {"where_the_path's_search_began": "at an NH₂ bonded to one Si, with the proton of a neighbour, an NH₂ bonded to one Si", "bonds_to_form": ["H104–C110", "Ir106–N97"], "bonds_to_break": ["N103–H104"], "pairs_that_the_search_drew_together": ["H99–N103"], "bonds_free_to_break_or_stay": ["Ir106–C107", "Ir106–C108", "Ir106–C110", "Ir106–C111", "Ir106–C112", "N97–H99"]}, "outcome": "One saddle was found on the path.", "values": [{"quantity": "barrier, from the bound molecule to the highest saddle", "eV": {"r²SCAN+rVV10": 1.86, "HSE06-D3(BJ)": 1.99, "optB88-vdW": 1.78, "rev-vdW-DF2": 1.76, "ωB97M-V": 2.25}, "agreement": "The slab's 5 methods with dispersion span 0.49 eV, or 26% of r²SCAN+rVV10's value."}, {"quantity": "energy of the highest saddle, from the reactants apart", "eV": {"r²SCAN+rVV10": 0.92, "HSE06-D3(BJ)": 0.92, "optB88-vdW": 0.7, "rev-vdW-DF2": 0.94, "ωB97M-V": 1.18}, "agreement": "The slab's 5 methods with dispersion agree on the sign, and span 0.48 eV, or 52% of r²SCAN+rVV10's value."}, {"quantity": "reaction energy with all the products on the surface, from the reactants apart", "eV": {"r²SCAN+rVV10": 0.21, "HSE06-D3(BJ)": 0.22, "optB88-vdW": -0.01, "rev-vdW-DF2": 0.26, "ωB97M-V": 0.34}, "agreement": "The slab's 5 methods with dispersion lie on both sides of zero, and span 0.35 eV, or 167% of r²SCAN+rVV10's value."}, {"quantity": "reaction energy with the by-product in the gas, from the reactants apart", "eV": {"r²SCAN+rVV10": 0.83, "HSE06-D3(BJ)": 0.79, "optB88-vdW": 0.56, "rev-vdW-DF2": 0.74, "ωB97M-V": 0.99}, "agreement": "The slab's 5 methods with dispersion agree on the sign, and span 0.43 eV, or 52% of r²SCAN+rVV10's value."}, {"quantity": "desorption energy of the by-product, which includes the surface's relaxation afterwards, with no barrier searched for", "eV": {"r²SCAN+rVV10": 0.61, "HSE06-D3(BJ)": 0.58, "optB88-vdW": 0.57, "rev-vdW-DF2": 0.48, "ωB97M-V": 0.65}, "agreement": "The slab's 5 methods with dispersion agree on the sign, and span 0.17 eV, or 28% of r²SCAN+rVV10's value."}], "states": [{"state": "the path's start", "is": "a minimum", "energy_eV": -0.03, "lengths_Å": {"H104–C110": 2.7, "Ir106–N97": 2.22, "N103–H104": 1.02, "H99–N103": 4.15, "Ir106–C107": 3.95, "Ir106–C108": 4.02, "Ir106–C110": 3.15, "Ir106–C111": 2.24, "Ir106–C112": 3.03, "N97–H99": 1.02}, "bonded_neighbours_Å": {"N97": "H99 1.02, H98 1.02, Si63 1.78, Ir106 2.22", "H99": "N97 1.02", "N103": "H105 1.01, H104 1.02, Si71 1.76, Ir106 2.29", "H104": "N103 1.02", "Ir106": "C125 2.08, C122 2.09, C124 2.10, C123 2.10, C111 2.24, N97 2.22, N103 2.29", "C107": "H113 1.08, C112 1.37, C108 1.44", "C108": "C110 1.37, C107 1.44, C109 1.49", "C110": "H117 1.09, C108 1.37, C111 1.46", "C111": "H118 1.09, C112 1.46, C110 1.46, Ir106 2.24", "C112": "H119 1.09, C107 1.37, C111 1.46"}, "bader_charges_e": {"N97": -1.45, "H99": 0.39, "N103": -1.48, "H104": 0.41, "Ir106": 0.66, "C107": -0.08, "C108": -0.04, "C110": -0.1, "C111": -0.18, "C112": -0.08, "sum over the atoms from the gas": -0.22}, "gap_eV": {"r²SCAN+rVV10": 2.82, "HSE06-D3(BJ)": 3.51}, "dipole_e_Å": -0.29, "other_bonds_since_the_reactants": "N103–Ir106 formed"}, {"state": "the saddle", "is": "a saddle", "energy_eV": 0.92, "lengths_Å": {"H104–C110": 1.34, "Ir106–N97": 2.26, "N103–H104": 1.38, "H99–N103": 4.01, "Ir106–C107": 3.28, "Ir106–C108": 3.65, "Ir106–C110": 3.16, "Ir106–C111": 2.38, "Ir106–C112": 2.42, "N97–H99": 1.02}, "angles_deg": {"N103–H104–C110": 155, "Ir106–C110–H104": 54, "C107–Ir106–N97": 121, "C108–Ir106–N97": 118, "C110–Ir106–N97": 98, "C111–Ir106–N97": 80, "C112–Ir106–N97": 99, "H99–N97–Ir106": 105}, "imaginary_wavenumber_per_cm": 1108, "bonded_neighbours_Å": {"N97": "H99 1.02, H98 1.02, Si63 1.79, Ir106 2.26", "H99": "N97 1.02", "N103": "H105 1.02, Si71 1.73, Ir106 2.21", "H104": "C110 1.34", "Ir106": "C123 2.10, C124 2.10, C122 2.10, C125 2.12, C111 2.38, C112 2.42, N103 2.21, N97 2.26", "C107": "H113 1.08, C108 1.37, C112 1.44", "C108": "C107 1.37, C110 1.45, C109 1.49", "C110": "H117 1.09, H104 1.34, C108 1.45, C111 1.46", "C111": "H118 1.08, C112 1.41, C110 1.46, Ir106 2.38", "C112": "H119 1.08, C111 1.41, C107 1.44, Ir106 2.42"}, "bader_charges_e": {"N97": -1.43, "H99": 0.38, "N103": -1.57, "H104": 0.34, "Ir106": 0.74, "C107": -0.05, "C108": -0.03, "C110": -0.18, "C111": -0.14, "C112": -0.08}, "gap_eV": {"r²SCAN+rVV10": 3.03, "HSE06-D3(BJ)": 3.61}, "dipole_e_Å": -0.01}, {"state": "the path's end", "is": "a minimum", "energy_eV": 0.21, "lengths_Å": {"H104–C110": 1.1, "Ir106–N97": 2.24, "N103–H104": 2.94, "H99–N103": 3.8, "Ir106–C107": 3.15, "Ir106–C108": 3.57, "Ir106–C110": 3.11, "Ir106–C111": 2.11, "Ir106–C112": 2.18, "N97–H99": 1.02}, "bonded_neighbours_Å": {"N97": "H99 1.02, H98 1.02, Si63 1.81, Ir106 2.24", "H99": "N97 1.02", "N103": "H105 1.01, Si71 1.68, Ir106 2.14", "H104": "C110 1.10", "Ir106": "C122 2.11, C111 2.11, C125 2.13, C123 2.14, C112 2.18, C124 2.19, N103 2.14, N97 2.24", "C107": "H113 1.08, C108 1.34, C112 1.47", "C108": "C107 1.34, C109 1.49, C110 1.51", "C110": "H104 1.10, H117 1.10, C108 1.51, C111 1.52", "C111": "H118 1.08, C112 1.44, C110 1.52, Ir106 2.11", "C112": "H119 1.09, C111 1.44, C107 1.47, Ir106 2.18"}, "bader_charges_e": {"N97": -1.41, "H99": 0.38, "N103": -1.66, "H104": 0.03, "Ir106": 0.87, "C107": -0.03, "C108": -0.03, "C110": 0.04, "C111": -0.12, "C112": -0.1}, "gap_eV": {"r²SCAN+rVV10": 3.0, "HSE06-D3(BJ)": 3.74}, "dipole_e_Å": 0.32, "other_bonds_since_the_reactants": "N103–Ir106 formed"}, {"state": "the surface after the step", "is": "a minimum", "lengths_Å": {"Ir106–N97": 2.2, "H99–N103": 3.91, "N97–H99": 1.02}, "bonded_neighbours_Å": {"N97": "H99 1.02, H98 1.02, Si63 1.79, Ir106 2.20", "H99": "N97 1.02", "N103": "H105 1.01, Si71 1.70, Ir106 1.99", "Ir106": "N103 1.99, N97 2.20, C123 2.06, C122 2.11, C124 2.11, C125 2.12"}, "bader_charges_e": {"N97": -1.43, "H99": 0.39, "N103": -1.62, "Ir106": 0.67}, "gap_eV": {"r²SCAN+rVV10": 3.16, "HSE06-D3(BJ)": 3.98}, "band_edges_from_the_vacuum_eV": {"r²SCAN+rVV10": {"highest_filled": -4.6, "lowest_empty": -1.44}, "HSE06-D3(BJ)": {"highest_filled": -5.21, "lowest_empty": -1.23}}, "dipole_e_Å": 0.21, "other_bonds_since_the_reactants": "N103–Ir106 formed"}, {"state": "the leaving gas", "is": "a molecule of C₆H₈", "lengths_Å": {"H104–C110": 1.1}, "bonded_neighbours_Å": {"H104": "C110 1.10", "C107": "H113 1.08, C108 1.35, C112 1.46", "C108": "C107 1.35, C109 1.49, C110 1.50", "C110": "H104 1.10, H117 1.10, C111 1.50, C108 1.50", "C111": "H118 1.08, C112 1.35, C110 1.50", "C112": "H119 1.08, C111 1.35, C107 1.46"}, "bader_charges_e": {"H104": 0.02, "C107": -0.04, "C108": -0.03, "C110": 0.01, "C111": -0.05, "C112": -0.04}, "homo_lumo_gap_eV": {"r²SCAN+rVV10": 3.97, "HSE06-D3(BJ)": 4.78}}], "vibrations_at_its_top": {"method": "r²SCAN+rVV10, harmonic, with imaginary wavenumbers written as negative", "moving_atoms": "C12H19IrN2", "zero_point_energy_less_the_reactants_eV": -0.08, "wavenumbers_per_cm": [3491, 3471, 3428, 3208, 3193, 3184, 3162, 3122, 3116, 3098, 3096, 3086, 3053, 3045, 3044, 3005, 2998, 2989, 1587, 1565, 1498, 1485, 1478, 1473, 1457, 1431, 1423, 1420, 1404, 1400, 1388, 1381, 1337, 1335, 1319, 1270, 1255, 1253, 1213, 1197, 1136, 1099, 1094, 1069, 1049, 1044, 1040, 1035, 1023, 1012, 1009, 987, 972, 958, 949, 944, 935, 910, 898, 878, 870, 855, 845, 818, 809, 798, 788, 722, 689, 664, 645, 633, 622, 599, 596, 548, 535, 507, 456, 440, 428, 409, 398, 360, 332, 288, 246, 210, 187, 176, 165, 129, 110, 104, 93, 83, 77, 56, 39, 37, 27, -1100]}, "positions_Å": {"the saddle": "Si63 1.44 4.24 12.34; Si71 1.28 1.43 13.29; N97 1.45 5.01 13.96; H98 2.35 5.48 14.10; H99 0.78 5.78 13.96; N103 1.03 1.89 14.94; H104 2.30 1.64 15.42; H105 0.39 1.27 15.43; Ir106 1.07 3.88 15.88; C107 3.55 2.94 17.81; C108 3.74 1.75 17.15; C109 3.97 0.41 17.78; C110 3.57 1.95 15.73; C111 3.38 3.39 15.56; C112 3.29 3.97 16.84; H113 3.54 3.07 18.88; H114 4.86 -0.07 17.37; H115 4.10 0.50 18.86; H116 3.13 -0.26 17.60; H117 4.09 1.33 15.00; H118 3.59 3.91 14.64; H119 3.34 5.03 17.05; C120 0.90 5.57 18.40; C121 0.65 4.13 18.89; C122 0.28 3.24 17.72; C123 -0.78 3.71 16.85; C124 -0.60 5.05 16.41; C125 0.61 5.67 16.92; H126 0.27 6.28 18.96; H127 1.93 5.86 18.59; H128 1.53 3.73 19.39; H129 -0.16 4.10 19.63; H130 0.29 2.17 17.93; H131 -1.59 3.09 16.47; H132 -1.25 5.49 15.65; H133 0.87 6.63 16.47", "the surface after the step": "Si63 1.44 4.21 12.30; Si71 1.30 1.44 13.29; N97 1.56 4.86 13.97; H98 2.55 5.01 14.16; H99 1.14 5.78 14.03; N103 1.02 1.96 14.88; H105 0.89 1.20 15.53; Ir106 0.86 3.76 15.73; C120 2.16 4.76 18.20; C121 1.47 3.45 18.64; C122 0.37 3.08 17.66; C123 -0.55 4.09 17.21; C124 0.06 5.35 16.87; C125 1.48 5.35 16.99; H126 2.17 5.49 19.02; H127 3.21 4.56 17.95; H128 2.19 2.63 18.69; H129 1.05 3.55 19.65; H130 -0.05 2.08 17.78; H131 -1.60 3.90 17.00; H132 -0.52 6.14 16.40; H133 2.00 6.20 16.54"}, "notes_on_the_results": {"doubts": ["A neighbouring proton served, and at the path's end its group hasn't got the reacting group's own in return."]}}, {"sort": "addition of the face's N–H to its chd ligand and its Ir", "equation": "N–H* + Ir(MeCp)(chd) → N–Ir(MeCp)(chd·H)*", "reacting_bonds": {"where_the_path's_search_began": "at an NH bonded to two Si, with that group's own hydrogen", "bonds_to_form": ["H90–C123", "Ir106–N72"], "bonds_to_break": ["N72–H90"], "bonds_free_to_break_or_stay": ["Ir106–C123"]}, "outcome": "Three saddles were found on the path. The product has a lower form, which a learned potential found and DFT relaxed, and the way to it wasn't calculated. The reaction energy is that form's.", "doubts": ["Some of these results are doubtful; see the notes after them."], "values": [{"quantity": "barrier, from the bound molecule to the highest saddle", "eV": {"r²SCAN+rVV10": 2.13, "HSE06-D3(BJ)": 2.2, "optB88-vdW": 1.92, "rev-vdW-DF2": 1.99, "ωB97M-V": 2.28}, "agreement": "The slab's 5 methods with dispersion span 0.36 eV, or 17% of r²SCAN+rVV10's value."}, {"quantity": "energy of the highest saddle, from the reactants apart", "eV": {"r²SCAN+rVV10": 1.19, "HSE06-D3(BJ)": 1.13, "optB88-vdW": 0.84, "rev-vdW-DF2": 1.18, "ωB97M-V": 1.21}, "agreement": "The slab's 5 methods with dispersion agree on the sign, and span 0.37 eV, or 31% of r²SCAN+rVV10's value."}, {"quantity": "reaction energy with all the products on the surface, from the reactants apart", "eV": {"r²SCAN+rVV10": 0.08, "HSE06-D3(BJ)": 0.01, "optB88-vdW": -0.22, "rev-vdW-DF2": 0.13, "ωB97M-V": 0.12}, "agreement": "The slab's 5 methods with dispersion disagree on the sign, and span 0.35 eV, about a value near zero."}], "notes": ["Where two minima follow each other on the path, the saddle between them wasn't located. They can differ in conformation or in bonding."], "states": [{"state": "saddle 1", "is": "a saddle", "energy_eV": 1.19, "lengths_Å": {"H90–C123": 3.62, "Ir106–N72": 3.72, "N72–H90": 1.01, "Ir106–C123": 2.09}, "angles_deg": {"N72–H90–C123": 112, "Ir106–C123–H90": 74, "H90–N72–Ir106": 78, "C123–Ir106–N72": 85}, "imaginary_wavenumber_per_cm": 75, "bonded_neighbours_Å": {"N72": "H90 1.01, Si69 1.76, Si59 1.76", "H90": "N72 1.01", "Ir106": "C122 2.09, C123 2.09, C111 2.12, C107 2.14, C108 2.20, C110 2.23, C112 2.24", "C123": "H131 1.09, C122 1.46, C124 1.47, Ir106 2.09"}, "bader_charges_e": {"N72": -1.97, "H90": 0.39, "Ir106": 0.47, "C123": -0.18, "sum over the atoms from the gas": -0.02}, "gap_eV": {"r²SCAN+rVV10": 1.69, "HSE06-D3(BJ)": 2.55}, "dipole_e_Å": 0.24, "other_bonds_since_the_reactants": "Ir106–C124 and Ir106–C125 parted"}, {"state": "the settled product", "bonded_neighbours_Å": {"N72": "Si69 1.75, Si59 1.75, Ir106 1.94", "H90": "C123 1.10", "Ir106": "N72 1.94, C122 2.10, C111 2.17, C112 2.17, C107 2.17, C108 2.17, C110 2.26", "C123": "H90 1.10, H131 1.11, C124 1.50, C122 1.54"}, "bader_charges_e": {"N72": -1.95, "H90": -0.02, "Ir106": 0.73, "C123": 0.04}, "gap_eV": {"r²SCAN+rVV10": 2.24, "HSE06-D3(BJ)": 3.23}, "dipole_e_Å": 0.32}], "notes_on_the_results": {"doubts": ["At saddle 1 none of the step's own bonds is clearly forming or breaking: each is either well beyond a bond's length or little changed by the unstable mode, in which Ir106 moves most. So it's either a very loose saddle or that of another motion on the way, such as a group's turning. Values that rest on it are this path's, and a better path may lie lower."]}}, {"sort": "loss of its chd to the gas", "equation": "Ir(MeCp)(chd) → Ir(MeCp)* + chd", "reacting_bonds": {"where_the_path's_search_began": "at an NH₂ bonded to one Si", "bonds_to_form": ["Ir106–N97"], "bonds_to_break": ["Ir106–C122", "Ir106–C123", "Ir106–C124", "Ir106–C125"]}, "outcome": "One saddle was found on the path.", "doubts": ["Some of these results are doubtful; see the notes after them."], "values": [{"quantity": "barrier, from the bound molecule to the highest saddle", "eV": {"r²SCAN+rVV10": 3.19, "HSE06-D3(BJ)": 3.32, "optB88-vdW": 2.93, "rev-vdW-DF2": 2.99}, "agreement": "The slab's 4 methods with dispersion span 0.39 eV, or 12% of r²SCAN+rVV10's value."}, {"quantity": "energy of the highest saddle, from the reactants apart", "eV": {"r²SCAN+rVV10": 2.25, "HSE06-D3(BJ)": 2.26, "optB88-vdW": 1.84, "rev-vdW-DF2": 2.18}, "agreement": "The slab's 4 methods with dispersion agree on the sign, and span 0.42 eV, or 19% of r²SCAN+rVV10's value."}, {"quantity": "reaction energy with all the products on the surface, from the reactants apart", "eV": {"r²SCAN+rVV10": 1.76, "HSE06-D3(BJ)": 1.56, "optB88-vdW": 1.31, "rev-vdW-DF2": 1.67}, "agreement": "The slab's 4 methods with dispersion agree on the sign, and span 0.45 eV, or 26% of r²SCAN+rVV10's value."}, {"quantity": "reaction energy with the by-product in the gas, from the reactants apart", "eV": {"r²SCAN+rVV10": 2.17, "HSE06-D3(BJ)": 2.05, "optB88-vdW": 1.79, "rev-vdW-DF2": 2.0}, "agreement": "The slab's 4 methods with dispersion agree on the sign, and span 0.38 eV, or 18% of r²SCAN+rVV10's value."}, {"quantity": "desorption energy of the by-product, which includes the surface's relaxation afterwards, with no barrier searched for", "eV": {"r²SCAN+rVV10": 0.42, "HSE06-D3(BJ)": 0.49, "optB88-vdW": 0.48, "rev-vdW-DF2": 0.33}, "agreement": "The slab's 4 methods with dispersion agree on the sign, and span 0.16 eV, or 38% of r²SCAN+rVV10's value."}], "notes": ["Where two minima follow each other on the path, the saddle between them wasn't located. They can differ in conformation or in bonding."], "states": [{"state": "the saddle", "is": "a saddle", "energy_eV": 2.25, "lengths_Å": {"Ir106–N97": 2.5, "Ir106–C122": 2.98, "Ir106–C123": 2.24, "Ir106–C124": 3.02, "Ir106–C125": 3.87}, "angles_deg": {"C122–Ir106–N97": 63, "C123–Ir106–N97": 86, "C124–Ir106–N97": 111, "C125–Ir106–N97": 108}, "imaginary_wavenumber_per_cm": 97, "bonded_neighbours_Å": {"N97": "H99 1.02, H98 1.03, Si63 1.75", "Ir106": "C112 2.11, C107 2.15, C111 2.16, C108 2.21, C123 2.24, C110 2.39, N103 2.19", "C122": "H130 1.09, C123 1.44, C121 1.50", "C123": "H131 1.10, C122 1.44, C124 1.48, Ir106 2.24", "C124": "H132 1.09, C125 1.34, C123 1.48", "C125": "H133 1.09, C124 1.34, C120 1.50"}, "bader_charges_e": {"N97": -1.55, "Ir106": 0.6, "C122": -0.2, "C123": -0.08, "C124": -0.04, "C125": -0.06}, "gap_eV": {"r²SCAN+rVV10": 1.11, "HSE06-D3(BJ)": 1.65}, "dipole_e_Å": 0.0, "other_bonds_since_the_reactants": "N103–Ir106 formed"}, {"state": "the path's end", "is": "a minimum", "energy_eV": 1.76, "lengths_Å": {"Ir106–N97": 2.16, "Ir106–C122": 4.91, "Ir106–C123": 4.0, "Ir106–C124": 4.74, "Ir106–C125": 5.74}, "bonded_neighbours_Å": {"N97": "H99 1.02, H98 1.02, Si63 1.79, Ir106 2.16", "Ir106": "C111 2.14, C110 2.15, C112 2.20, C108 2.24, C107 2.45, N97 2.16, N103 2.19", "C122": "H130 1.09, C123 1.34, C121 1.50", "C123": "H131 1.09, C122 1.34, C124 1.46", "C124": "H132 1.09, C125 1.34, C123 1.46", "C125": "H133 1.08, C124 1.34, C120 1.50"}, "bader_charges_e": {"N97": -1.43, "Ir106": 0.32, "C122": -0.07, "C123": -0.05, "C124": -0.04, "C125": -0.04}, "gap_eV": {"r²SCAN+rVV10": 0.77, "HSE06-D3(BJ)": 1.55}, "dipole_e_Å": -0.05, "other_bonds_since_the_reactants": "N103–Ir106 formed"}, {"state": "the surface after the step", "is": "a minimum", "lengths_Å": {"Ir106–N97": 2.15}, "bonded_neighbours_Å": {"N97": "H99 1.02, H98 1.02, Si63 1.77, Ir106 2.15", "Ir106": "C111 2.04, C110 2.15, C112 2.18, N97 2.15, N103 2.22"}, "bader_charges_e": {"N97": -1.45, "Ir106": 0.28}, "gap_eV": {"r²SCAN+rVV10": 1.84, "HSE06-D3(BJ)": 2.38}, "band_edges_from_the_vacuum_eV": {"r²SCAN+rVV10": {"highest_filled": -3.53, "lowest_empty": -1.69}, "HSE06-D3(BJ)": {"highest_filled": -3.96, "lowest_empty": -1.58}}, "dipole_e_Å": -0.2, "other_bonds_since_the_reactants": "N103–Ir106 formed, and Ir106–C107 and Ir106–C108 parted"}], "notes_on_the_results": {"doubts": ["Ir106–C124 and Ir106–C125 parted between the path's start and intermediate 1, where no saddle was located, so the saddles given are those of other parts of the step.", "Intermediate 1 lies 0.99 eV above the path's start. No path up to it was converged, so a higher saddle may lie there.", "Another proposed path, which might be lower, came to nothing in DFT. The path has a hump, at which no saddle was found."]}}], "rates": {"about": "Rates are by transition-state theory, from each named method's energies on r²SCAN+rVV10's structures, with a value for each temperature. The spread is the range of the methods' logarithms. rev-vdW-DF2 and optB88-vdW are close kin, so their agreement shows little. Gases are ideal, with their translation, rigid rotation, symmetry number and spin. Calculated vibrations are r²SCAN+rVV10's harmonic ones, of the whole molecule and of the surface's light atoms that it engages. A small imaginary one counts as real, and any under 50 cm⁻¹ is raised to that. Estimated vibrations come from a rule of ours, which turns a gas's rigid motions into soft vibrations and is fitted to calculated ones, so their prefactors are only typical ones. On 919 calculated states, most of them outside that fit, it misses the free energy's thermal part by 12% on average (about 13-fold in a rate at 280 °C), and by far more with bulky ligands, so it's shifted to match a like calculated state where there is one. Every site is taken to cover 0.2 nm², to match the calculated one, to ignore its neighbours and to trap each molecule that strikes it while it's empty. Desorption follows from that by detailed balance. “At once” marks a constant over kT/h, about 10¹³ s⁻¹, where this theory fails and no spread is given. A reaction's rate is how fast an unreacted site is converted for good, if that were its only reaction. A product can fall back until its by-product leaves, or until a further step uses it up, which is assumed to take a second. Only the time that a site spends unreacted is counted, so a rate can exceed that step's. The rate includes the wait for a molecule, so it can't exceed the collisions, and methods that all reach that limit may still differ on the barrier. Tunnelling, other conformers and a weakly bound molecule's free gliding are left out, so the spread isn't the whole error. These are single steps on an ideal face, and not rates of growth.", "celsius": [150, 250, 350, 450], "gas_pressure_Pa": 10, "log10_collisions_with_a_site_per_second": [4.1, 4.1, 4.1, 4.0], "the_whole_molecule": {"vibrations": "calculated", "entropy_of_adsorption_J_per_mol_K_at_250_C_and_1_bar": -197, "desorption": {"log10_prefactor_per_second_at_250_C": 18.2, "arrhenius_activation_energy_eV_at_250_C": {"r²SCAN+rVV10": 0.83, "rev-vdW-DF2": 0.71, "optB88-vdW": 0.97, "HSE06-D3(BJ)": 0.96, "ωB97M-V": 0.96}, "log10_rate_constant_per_second": {"r²SCAN+rVV10": [8.3, 10.2, 11.4, 12.3], "rev-vdW-DF2": [9.7, 11.4, 12.4, "at once"], "optB88-vdW": [6.5, 8.8, 10.3, 11.3], "HSE06-D3(BJ)": [6.7, 8.9, 10.4, 11.4], "ωB97M-V": [6.7, 8.9, 10.4, 11.4], "spread": [3.2, 2.6, 2.1, null]}}, "log10_share_of_sites_taken_if_it_did_not_react": {"r²SCAN+rVV10": [-4.1, -6.1, -7.4, -8.3], "rev-vdW-DF2": [-5.6, -7.3, -8.4, -9.2], "optB88-vdW": [-2.4, -4.7, -6.2, -7.3], "HSE06-D3(BJ)": [-2.6, -4.8, -6.4, -7.4], "ωB97M-V": [-2.6, -4.8, -6.3, -7.4], "spread": [3.2, 2.6, 2.2, 1.9]}}, "reactions": [{"equation": "N–H* + Ir(MeCp)(chd) → N–Ir(chd)* + MeCpH", "vibrations": "calculated", "over_its_transition_state_from_the_bound_molecule": {"log10_prefactor_per_second_at_250_C": 12.0, "arrhenius_activation_energy_eV_at_250_C": {"r²SCAN+rVV10": 1.73, "rev-vdW-DF2": 1.63, "optB88-vdW": 1.65, "HSE06-D3(BJ)": 1.86, "ωB97M-V": 2.12}, "log10_rate_constant_per_second": {"r²SCAN+rVV10": [-8.6, -4.7, -2.0, -0.1], "rev-vdW-DF2": [-7.4, -3.7, -1.2, 0.7], "optB88-vdW": [-7.7, -3.9, -1.4, 0.5], "HSE06-D3(BJ)": [-10.2, -6.0, -3.1, -1.0], "ωB97M-V": [-13.3, -8.4, -5.1, -2.8], "spread": [5.9, 4.7, 3.9, 3.5]}}, "log10_reverse_rate_constant_per_second": {"r²SCAN+rVV10": [6.4, 7.7, 8.7, 9.3], "rev-vdW-DF2": [6.7, 8.0, 8.9, 9.5], "optB88-vdW": [6.4, 7.7, 8.7, 9.3], "HSE06-D3(BJ)": [6.3, 7.7, 8.6, 9.3], "ωB97M-V": [4.8, 6.5, 7.6, 8.4], "spread": [1.9, 1.5, 1.3, 1.1]}, "desorption_of_its_by_product": {"log10_rate_constant_per_second": {"r²SCAN+rVV10": [12.9, "at once", "at once", "at once"], "rev-vdW-DF2": ["at once", "at once", "at once", "at once"], "optB88-vdW": ["at once", "at once", "at once", "at once"], "HSE06-D3(BJ)": ["at once", "at once", "at once", "at once"], "ωB97M-V": [12.4, "at once", "at once", "at once"]}}, "log10_chance_that_a_colliding_molecule_reacts_before_it_leaves": {"r²SCAN+rVV10": [-16.9, -14.8, -13.4, -12.4], "rev-vdW-DF2": [-17.1, -15.0, -13.6, -12.5], "optB88-vdW": [-14.2, -12.7, -11.6, -10.8], "HSE06-D3(BJ)": [-16.9, -14.9, -13.5, -12.4], "ωB97M-V": [-20.0, -17.3, -15.5, -14.2], "spread": [5.8, 4.6, 3.9, 3.4]}, "log10_rate_per_site_per_second_if_it_were_the_only_reaction": {"r²SCAN+rVV10": [-12.7, -10.8, -9.4, -8.4], "rev-vdW-DF2": [-13.0, -11.0, -9.6, -8.5], "optB88-vdW": [-10.1, -8.6, -7.6, -6.8], "HSE06-D3(BJ)": [-12.8, -10.8, -9.4, -8.4], "ωB97M-V": [-15.8, -13.3, -11.5, -10.2], "spread": [5.7, 4.7, 3.9, 3.4]}}, {"equation": "N–H* + Ir(MeCp)(chd) → N–Ir(MeCp)(chd·H)*", "note": "By r²SCAN+rVV10 at 250 °C its product mostly falls back, so its rate rests on the assumed further step, and would be higher if that is quicker.", "vibrations": "calculated and estimated", "over_its_transition_state_from_the_bound_molecule": {"log10_prefactor_per_second_at_250_C": 12.0, "log10_rate_constant_per_second": {"r²SCAN+rVV10": [-12.5, -7.8, -4.6, -2.3], "rev-vdW-DF2": [-10.9, -6.5, -3.5, -1.4], "optB88-vdW": [-10.0, -5.8, -2.9, -0.9], "HSE06-D3(BJ)": [-13.3, -8.5, -5.2, -2.8], "ωB97M-V": [-14.3, -9.2, -5.8, -3.4], "spread": [4.3, 3.4, 2.9, 2.5]}}, "log10_rate_per_site_per_second_if_it_were_the_only_reaction": {"r²SCAN+rVV10": [-16.7, -15.9, -15.8, -15.7], "rev-vdW-DF2": [-16.8, -16.3, -16.2, -16.0], "optB88-vdW": [-12.7, -13.0, -13.4, -13.6], "HSE06-D3(BJ)": [-16.0, -15.2, -15.2, -15.2], "ωB97M-V": [-17.0, -16.2, -16.1, -16.0], "spread": [4.3, 3.3, 2.8, 2.4]}}, {"equation": "Ir(MeCp)(chd) → Ir(MeCp)* + chd", "vibrations": "calculated and estimated", "over_its_transition_state_from_the_bound_molecule": {"log10_prefactor_per_second_at_250_C": 12.0, "log10_rate_constant_per_second": {"r²SCAN+rVV10": [-25.1, -18.0, -13.2, -9.7], "rev-vdW-DF2": [-22.8, -16.1, -11.6, -8.3], "optB88-vdW": [-22.0, -15.5, -11.1, -7.9], "HSE06-D3(BJ)": [-26.7, -19.3, -14.3, -10.7], "spread": [4.7, 3.8, 3.2, 2.8]}}, "log10_rate_per_site_per_second_if_it_were_the_only_reaction": {"r²SCAN+rVV10": [-29.2, -24.1, -20.6, -18.0], "rev-vdW-DF2": [-28.3, -23.4, -20.0, -17.5], "optB88-vdW": [-24.4, -20.2, -17.3, -15.2], "HSE06-D3(BJ)": [-29.3, -24.2, -20.6, -18.1], "spread": [4.9, 4.0, 3.3, 2.9]}}]}, "run_times": ["placing of the adsorbate's starts, by geometry alone: 7 s on 4 vCPUs (Intel Xeon).", "relaxations with a learned potential, and not DFT, 2 runs (133 atoms): 2 to 49 s each on one shared H100.", "anneals by molecular dynamics, and relaxations with a learned potential, and not DFT, 4 runs (119 to 133 atoms): 28 to 75 s each on one shared H100.", "search for poses with the learned potential PET-MAD-S 1.6.0 and D3 (133 atoms): 2,127 s on 16 vCPUs (AMD EPYC).", "r²SCAN+rVV10 relaxation, with the learned potential PET-MAD choosing the steps, 15 runs (105 to 133 atoms): 36 to 345 s each on 16 vCPUs (AMD EPYC, Intel Xeon).", "r²SCAN+rVV10 single point, with a search for lower electronic states, 25 runs (105 to 133 atoms): 39 to 380 s each on 16 vCPUs (AMD EPYC, Intel Xeon).", "r²SCAN+rVV10 relaxation of a molecule in the DFT code, with the learned potential PET-MAD choosing the steps (28 atoms): 173 s on 16 vCPUs (Intel Xeon).", "r²SCAN+rVV10 single point of a molecule in the DFT code, with a search for lower electronic states (28 atoms): 47 s on 16 vCPUs (AMD EPYC).", "search for the step's paths with the learned potential PET-MAD and D3(BJ), 3 runs (133 atoms): 6,962 to 14,504 s each on 16 vCPUs (AMD EPYC, Intel Xeon).", "first guesses at the step's saddles with the learned potential PET-MAD and D3(BJ), 3 runs (133 atoms): 490 to 657 s each on 16 vCPUs (AMD EPYC, Intel Xeon).", "searches for saddles and their ends with a learned potential, and not DFT, 9 runs (133 atoms): 25 to 572 s each on one shared H100.", "turning groups about their bonds, with no energies, 3 runs: 2 to 3 s each on 4 vCPUs (Intel Xeon).", "checks of the proposed structures with the learned potential PET-MAD and D3(BJ), 3 runs (133 atoms): 381 to 1,815 s each on 8 vCPUs (Intel Xeon).", "r²SCAN+rVV10 search for saddles and their ends in the DFT code, with the learned potential PET-MAD choosing the steps, 3 runs (133 atoms): 1,808 to 8,068 s each on 32 vCPUs (Intel Xeon).", "r²SCAN+rVV10 relaxation of a molecule in the DFT code, with the learned potential PET-MAD choosing the steps, 2 runs (14 atoms): 39 to 93 s each on 8 vCPUs (Intel Xeon).", "r²SCAN+rVV10 single point of a molecule in the DFT code, with a search for lower electronic states, 2 runs (14 atoms): 59 to 130 s each on 8 vCPUs (Intel Xeon).", "rev-vdW-DF2 single point of a molecule in the DFT code, with a search for lower electronic states (28 atoms): 35 s on 16 vCPUs (AMD EPYC).", "optB88-vdW single point of a molecule in the DFT code, with a search for lower electronic states (28 atoms): 21 s on 16 vCPUs (AMD EPYC).", "HSE06-D3(BJ) single point of a molecule in the DFT code, with a search for lower electronic states (28 atoms): 51 s on 16 vCPUs (AMD EPYC).", "rev-vdW-DF2 single point of a molecule in the DFT code, with a search for lower electronic states, 2 runs (14 atoms): 34 to 190 s each on 8 vCPUs (AMD EPYC, Intel Xeon).", "optB88-vdW single point of a molecule in the DFT code, with a search for lower electronic states, 2 runs (14 atoms): 36 to 195 s each on 8 vCPUs (AMD EPYC, Intel Xeon).", "HSE06-D3(BJ) single point of a molecule in the DFT code, with a search for lower electronic states, 2 runs (14 atoms): 47 to 190 s each on 8 vCPUs (AMD EPYC, Intel Xeon).", "rev-vdW-DF2 single point, with a search for lower electronic states, 3 runs (105 to 133 atoms): 39 to 56 s each on 16 vCPUs (AMD EPYC, Intel Xeon).", "optB88-vdW single point, with a search for lower electronic states, 3 runs (105 to 133 atoms): 57 to 108 s each on 16 vCPUs (AMD EPYC, Intel Xeon).", "HSE06-D3(BJ) single point, with a search for lower electronic states, 3 runs (105 to 133 atoms): 133 to 405 s each on 16 vCPUs (AMD EPYC, Intel Xeon).", "rev-vdW-DF2 single points on 4 structures in the DFT code, with a search for lower electronic states, 2 runs (133 atoms): 452 to 653 s each on 16 vCPUs (Intel Xeon).", "optB88-vdW single points on 4 structures in the DFT code, with a search for lower electronic states, 2 runs (133 atoms): 251 to 283 s each on 16 vCPUs (AMD EPYC).", "HSE06-D3(BJ) single points on 4 structures in the DFT code, with a search for lower electronic states, 2 runs (133 atoms): 740 to 1,892 s each on 16 vCPUs (AMD EPYC).", "r²SCAN+rVV10 search for saddles and their ends in the DFT code, with the learned potential PET-MAD choosing the steps, 4 runs (133 atoms): 1,238 to 2,204 s each on 16 vCPUs (Intel Xeon).", "ωB97M-V single point, with a search for lower electronic states, 3 runs (105 to 133 atoms): 840 to 960 s each on 16 vCPUs (AMD EPYC, Intel Xeon).", "ωB97M-V single point of a molecule in the DFT code, with a search for lower electronic states (28 atoms): 283 s on 16 vCPUs (AMD EPYC).", "rev-vdW-DF2 single points on 5 structures in the DFT code, with a search for lower electronic states (133 atoms): 2,136 s on 16 vCPUs (Intel Xeon).", "optB88-vdW single points on 5 structures in the DFT code, with a search for lower electronic states (133 atoms): 1,221 s on 16 vCPUs (Intel Xeon).", "HSE06-D3(BJ) single points on 5 structures in the DFT code, with a search for lower electronic states (133 atoms): 1,080 s on 16 vCPUs (AMD EPYC).", "ωB97M-V single points on 5 structures in the DFT code, with a search for lower electronic states (133 atoms): 3,858 s on 16 vCPUs (AMD EPYC).", "ωB97M-V single point of a molecule in the DFT code, with a search for lower electronic states (14 atoms): 116 s on 8 vCPUs (AMD EPYC).", "ωB97M-V single points on 4 structures in the DFT code, with a search for lower electronic states (133 atoms): 3,226 s on 16 vCPUs (AMD EPYC).", "r²SCAN+rVV10 force constants by finite differences in the DFT code, 12 runs (28 to 133 atoms): 310 to 3,738 s each on 16 vCPUs (AMD EPYC, Intel Xeon).", "r²SCAN+rVV10 force constants by finite differences in the DFT code (14 atoms): 2,123 s on 8 vCPUs (Intel Xeon)."]}